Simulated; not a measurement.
{"formula": "ZnBeSe2", "space_group": "Pna2_1", "property": "dielectric response", "method": {"name": "r²SCAN perturbation theory, at 0 K", "program": "dft", "known_error": "In our tests against measurements, in r²SCAN, electronic permittivities of main-group and closed-shell compounds were typically 4% too high (65 crystals), and static ones under 20 were 4% off (85, mostly measured at room temperature)."}, "notes": ["The indices and the reflectance, at normal incidence, hold well below the gap and above the vibrations, and the polarisability is by Clausius and Mossotti's relation. A single permittivity is a mean over directions, and the single index and the reflectance follow from the mean electronic permittivity. The principal indices are listed lowest first, and the birefringence is their spread.", "Tensors have x along a and y in the plane of a and b, and a Born tensor is that of the atom at its site's listed position, with a row for each direction of the field. An element's sites are numbered in the structure's order.", "The listed frequencies are harmonic, at Γ and transverse, with each degenerate set given once. Stability away from Γ wasn't calculated.", "The static permittivity is for a cell that keeps its shape, so it leaves out any part from a piezoelectric strain.", "The remaining notes are on the crystal's structure and ground state.", "The gap in r²SCAN is typically 20 to 30% too narrow, by our tests."], "caution": "Some of these results are doubtful; see the notes after them.", "structure": {"cell": {"a": 6.584, "b": 7.651, "c": 6.283}, "sites": [["Zn", "4a", 0.0872, 0.1239, 0], ["Be", "4a", 0.0776, 0.6255, 0.0015], ["Se", "4a", 0.0683, 0.6108, 0.6435], ["Se", "4a", 0.0976, 0.1392, 0.6108]], "relaxed_in": "r²SCAN", "starting_structure": "a calculated one from the Alexandria database"}, "values": {"static_permittivity": 8.55, "electronic_permittivity": 5.97, "ionic_permittivity": 2.58, "refractive_index": 2.44, "principal_refractive_indices": [2.422, 2.446, 2.459], "birefringence": 0.037, "reflectance_below_the_gap": 0.176, "electronic_polarisability_Å3_per_formula_unit": 11.8, "static_permittivity_tensor": [[8.33, 0, 0], [0, 8.44, 0], [0, 0, 8.86]], "electronic_permittivity_tensor": [[5.87, 0, 0], [0, 5.98, 0], [0, 0, 6.05]], "born_charges_e": [{"site": "Zn", "mean": 1.98, "tensor": [[1.91, -0.05, 0.05], [0.07, 1.97, 0.07], [-0.02, -0.07, 2.06]]}, {"site": "Be", "mean": 1.67, "tensor": [[1.67, 0.06, -0.04], [-0.07, 1.61, -0.09], [0.03, 0.08, 1.73]]}, {"site": "Se1", "mean": -1.83, "tensor": [[-1.68, -0.07, -0.02], [-0.06, -1.8, -0.07], [-0.04, -0.1, -2.01]]}, {"site": "Se2", "mean": -1.82, "tensor": [[-1.9, 0.09, 0.03], [0.06, -1.78, 0.05], [0.03, 0.06, -1.78]]}], "infrared_active_frequencies_cm-1": [70, 70, 89, 98, 98, 111, 121, 132, 141, 150, 158, 184, 186, 199, 203, 207, 209, 212, 214, 218, 219, 221, 226, 228, 445, 446, 453, 455, 475, 479, 483, 500, 511], "permittivity_that_each_adds": [0.0, 0.0, 0.01, 0.04, 0.01, 0.0, 0.02, 0.17, 0.21, 0.12, 0.03, 0.01, 0.0, 0.01, 0.0, 0.08, 0.32, 0.01, 0.03, 0.18, 0.21, 0.0, 0.06, 0.01, 0.02, 0.24, 0.08, 0.09, 0.21, 0.14, 0.08, 0.14, 0.04], "other_optical_frequencies_cm-1": [70, 89, 111, 130, 159, 182, 211, 222, 226, 457, 468, 505], "highest_polar_longitudinal_frequency_cm-1": 528}, "ground_state": {"method": "r²SCAN", "program": "dft", "energy_above_hull_meV_per_atom": 13, "magnetic_order": "none"}, "notes_on_the_results": {"notes": ["The k-mesh may be coarse for the vibrations. It wasn't refined further, since a small error in their forces would change the static permittivity by under 4%.", "Of the 2.58 that the ions add to the mean permittivity, 0.32 comes from the vibration at 209 cm⁻¹ (kinetic energy 52% Se and 47% Zn), 0.24 from that at 446 cm⁻¹ (91% Be) and 0.21 from that at 219 cm⁻¹ (66% Se and 34% Zn). The lowest vibration that adds 0.1 or more is at 132 cm⁻¹ (61% Se and 33% Zn), and adds 0.17. The polar vibrations' mean frequency, weighted by what each adds and taken over inverse squares, is 220 cm⁻¹. That leaves out those under 132 cm⁻¹, which together add only 0.08.", "The lowest optical vibration's kinetic energy is 52% Se and 47% Zn, and the highest one's 96% Be."]}, "run_times": {"this_property": ["r²SCAN DFPT Γ-point phonons, permittivity and Born charges with their ground state (16 atoms, 36 k-points, further k-points of its own for the field's response): 71 s on 16 vCPUs (AMD EPYC)."]}}